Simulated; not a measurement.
{"formula": "LaMg2TaN4", "space_group": "Pmn2_1", "property": "relaxed structure and formation energy", "method": {"name": "r²SCAN", "program": "dft", "known_error": "On compounds other than oxides and halides in our tests, it missed measured formation enthalpies by 0.06 eV per atom and volumes by 1.6% on average. Its competing phases and elements may have used any of our builds. Put on one zero, their energies agreed within 0.13 meV per atom in nine of ten, but about one magnetic run in fifty ended in another state."}, "notes": ["A learned potential took the relaxation's first steps, and DFT finished it. No distortion of lower symmetry was looked for, except any that an order of spins or orbitals brings, so the crystal may be unstable against one.", "The values with spin–orbit coupling rest on a further run, with no atom moved. All the others leave it out.", "The hull is built from a list of measured and predicted phases of these elements, in the same method. Most of those were relaxed by a learned potential and then loosely by DFT, which in a few left the potential's cell as it was.", "In our tests the cohesive energies of 22 transition metals missed by 0.4 eV per atom on average, and a compound carries its elements' errors in proportion.", "A label such as N1 counts that element's sites, in the structure's order.", "Our list of phases has no other structure of this formula, so none was compared.", "The gap in r²SCAN is typically 20 to 30% too narrow, by our tests."], "structure": {"cell": {"a": 7.399, "b": 5.925, "c": 5.478}, "sites": [["La", "2a", 0, 0.1785, 0], ["Mg", "4b", 0.2493, 0.3316, 0.4849], ["Ta", "2a", 0, 0.8061, 0.4801], ["N", "2a", 0, 0.1348, 0.5342], ["N", "2a", 0, 0.7853, 0.1264], ["N", "4b", 0.2159, 0.6612, 0.6066]], "relaxed_in": "r²SCAN", "before_relaxation": {"source": "a calculated one from the Alexandria database", "space_group": "Pmn2_1", "cell": {"a": 7.416, "b": 5.995, "c": 5.505}, "sites": [["La", "2a", 0, 0.1756, 0], ["Mg", "4b", 0.2492, 0.332, 0.485], ["Ta", "2a", 0, 0.8072, 0.4799], ["N", "2a", 0, 0.1342, 0.5372], ["N", "2a", 0, 0.7891, 0.1252], ["N", "4b", 0.2175, 0.6616, 0.6044]]}}, "values": {"formation_energy_eV_per_atom": -1.36, "energy_above_hull_meV_per_atom": 15, "cohesive_energy_eV_per_atom": 5.67, "band_gap_eV": 2.77, "gap_is_direct": false, "least_direct_gap_eV": 3.04, "density_g_per_cm3": 5.87, "volume_Å3_per_atom": 15.01, "magnetic_order": "none", "formation_energy_with_spin_orbit_eV_per_atom": -1.36, "band_gap_with_spin_orbit_eV": 2.76, "least_direct_gap_with_spin_orbit_eV": 3.03, "dimensions_of_bonding": 3, "is_polar": true, "nearest_neighbours_Å": {"Ta–N": 1.94, "Mg–N": 2.08, "La–N": 2.38}, "neighbours": {"La": "5 N (4 at 2.38 to 2.56 and 1 at 2.94 Å), 8 Mg at 3.36 to 3.55 Å and 4 Ta (1 at 3.43, 1 at 3.60 and 2 at 3.70 Å) [distorted LaN₅ trigonal bipyramid; 1 more N at 3.66 Å]", "Mg": "4 N at 2.08 to 2.20 Å [MgN₄ tetrahedron, angles 104 to 121°]", "Ta": "4 N (3 at 1.94 and 1 at 1.97 Å), 8 Mg at 3.36 to 3.62 Å and 4 La (1 at 3.43, 1 at 3.60 and 2 at 3.70 Å) [TaN₄ tetrahedron, angles 102 to 113°]", "N1": "1 Ta at 1.97 Å, 2 Mg at 2.20 Å and 2 La at 2.56 and 2.94 Å", "N2": "1 Ta at 1.94 Å, 2 Mg at 2.13 Å and 1 La at 2.43 Å", "N3": "1 Ta at 1.94 Å, 2 Mg at 2.08 and 2.09 Å and 1 La at 2.38 Å"}, "shortest_distances_of_other_pairs_Å": {"Mg–Mg": 3.39}, "lowest_mixture_of_other_formulas": [{"formula": "Mg2TaN3", "space_group": "C2/m", "share_of_atoms": 0.75, "formation_energy_eV_per_atom": -1.323, "structure_is_by_analogy": true}, {"formula": "LaN", "space_group": "I4mm", "share_of_atoms": 0.25, "formation_energy_eV_per_atom": -1.531, "structure_is_from": "our own calculations"}], "energy_above_that_mixture_meV_per_atom": 15}, "notes_on_the_results": {"notes": ["Through its 5 N, La shares edges with 2 Mg and 1 Ta, and corners with 2 La (La–N–La 169°), 6 Mg and 3 Ta. Through its 4 N, Mg shares an edge with 1 La, and corners with 3 La, 4 Mg (Mg–N–Mg 109 to 121°) and 4 Ta. Through its 4 N, Ta shares an edge with 1 La, and corners with 3 La and 8 Mg.", "The formation energy is relative to double hcp La, hcp Mg, bcc Ta and N₂ molecules.", "The LaN in the mixture lies 12 meV per atom below a measured form, which is in space group Fm-3m (COD 1537959).", "No moments survive from a start with parallel spins.", "The band gap is indirect, from the zone-boundary point k = (0, 0.5, 0) to Γ. The least direct gap lies at Γ. Here k is in the reciprocal axes of the conventional cell."]}, "run_times": {"relaxation_and_ground_state": ["The learned potential PET-MAD, first guess at the structure, which DFT may not use (16 atoms): 11 s on 4 vCPUs (AMD EPYC).", "r²SCAN single point, 3 runs (16 atoms): from 15 s (36 k-points) to 25 s (160 k-points) on 4 vCPUs (AMD EPYC), summing to 58 s.", "r²SCAN relaxation (16 atoms, 36 k-points, 5 steps): 25 s on 4 vCPUs (AMD EPYC).", "r²SCAN single point with band energies (16 atoms, 36 k-points, bands at 72 k-points): 12 s on 16 vCPUs (AMD EPYC).", "r²SCAN single point with band energies (16 atoms, 36 k-points, bands at 15 k-points): 15 s on 4 vCPUs (AMD EPYC).", "r²SCAN+SOC single point with band energies (16 atoms, 36 k-points, bands at 14 k-points): 16 s on 16 vCPUs (AMD EPYC).", "Together these used 15 vCPU-minutes."]}}